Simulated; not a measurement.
{"formula": "CsB7O10(OH)2", "space_group": "C2/c", "property": "Bader charges", "method": {"name": "r²SCAN, with Bader's analysis of the density", "program": "our DFT code", "known_error": "In our tests on over 100 crystals, our DFT code's and VASP's mean charges of an element differed by 0.01 e in the median, and by about 0.3 e at most, in perchlorates, where our DFT code's match a calculation with all the electrons."}, "notes": ["Sites are numbered by element in the order of the structure's list, and are given only where an element's atoms differ by 0.05 e or more.", "A Bader charge is not an oxidation state: in a salt it's usually smaller, and in an alloy it also counts how the atoms share the space.", "Our own script averages the atoms' charges, and gives any maximum of the density on a bond between two like atoms of a non-metal or metalloid to those atoms.", "The remaining notes are on the crystal's structure and ground state.", "The gap in r²SCAN is typically 20 to 30% too narrow, by our tests."], "values": {"mean_charges_e": {"Cs": 0.93, "H": 0.64, "B": 2.43, "O": -1.6}, "charges_of_unlike_sites_e": {"O1": -1.64, "O2": -1.63, "O3": -1.61, "O4": -1.45, "O5": -1.65, "O6": -1.64}, "mean_basin_volumes_Å3": {"Cs": 36.3, "H": 2.0, "B": 1.5, "O": 17.0}}, "structure": {"cell": {"a": 9.111, "b": 9.582, "c": 11.967, "beta": 97.97}, "sites": [["Cs", "4e", 0, 0.1874, 0.25], ["H", "8f", 0.1438, 0.4619, 0.8083], ["B", "4e", 0, 0.7785, 0.25], ["B", "8f", 0.078, 0.1631, 0.9485], ["B", "8f", 0.1096, 0.3359, 0.5952], ["B", "8f", 0.2241, 0.4976, 0.4659], ["O", "8f", 0.0136, 0.2648, 0.5155], ["O", "8f", 0.0767, 0.134, 0.8389], ["O", "8f", 0.1109, 0.3135, 0.7069], ["O", "8f", 0.1321, 0.4718, 0.3686], ["O", "8f", 0.1665, 0.0967, 0.0351], ["O", "8f", 0.212, 0.4269, 0.5632]], "relaxed_in": "r²SCAN", "starting_structure": "a measured one from the Crystallography Open Database"}, "ground_state": {"method": "r²SCAN", "program": "our DFT code", "energy_above_hull_meV_per_atom": 0, "magnetic_order": "none"}, "run_times": {"this_property": ["Our DFT code, r²SCAN single point with Bader charges (44 atoms, 96 k-points): 27 s on 16 vCPUs (AMD EPYC)."]}}